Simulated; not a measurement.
{"formula": "BiSe2", "space_group": "C2/m", "property": "dielectric response", "method": {"name": "r²SCAN perturbation theory for the field, and r²SCAN+rVV10 finite displacements for the vibrations, at 0 K", "program": "dft", "known_error": "In our tests of r²SCAN on salts of Pb or Bi, without spin–orbit coupling, the static permittivity was typically 17% from the measured one and up to 68% (12 crystals), and the electronic permittivity was typically 26% too low where it was over 10 (6 crystals)."}, "notes": ["The indices and the reflectance, at normal incidence, hold well below the gap and above the vibrations, and the polarisability is by Clausius and Mossotti's relation. A single permittivity is a mean over directions, and the single index and the reflectance follow from the mean electronic permittivity. The principal indices are listed lowest first, and the birefringence is their spread.", "Tensors have x along a and y in the plane of a and b, and a Born tensor is that of the atom at its site's listed position, with a row for each direction of the field. An element's sites are numbered in the structure's order.", "The listed frequencies are harmonic, at Γ and transverse, with each degenerate set given once. Stability away from Γ wasn't calculated.", "The remaining notes are on the crystal's structure and ground state.", "A crystal with this formula and space group has been made, but this one began from another, predicted structure, and needn't have the same arrangement of atoms.", "The ground state's two gaps alone don't show whether spin–orbit coupling has inverted the bands.", "Without spin–orbit coupling, the gap in r²SCAN+rVV10 of a compound of Pb, Bi or Po can be far wider than the real one, as it is in PbTe and Bi₂Te₃.", "With spin–orbit coupling a gap in r²SCAN+rVV10 is usually too narrow, unless the bands are inverted, so it needn't be nearer the real one than the gap without."], "caution": "Some of these results are doubtful; see the notes after them.", "values": {"static_permittivity": 48.9, "electronic_permittivity": 15.4, "ionic_permittivity": 33.5, "refractive_index": 3.93, "principal_refractive_indices": [3.569, 3.93, 4.259], "birefringence": 0.69, "reflectance_below_the_gap": 0.353, "electronic_polarisability_Å3_per_formula_unit": 16.6, "static_permittivity_tensor": [[18.9, 0, -2.1], [0, 100, 0], [-2.1, 0, 27.8]], "electronic_permittivity_tensor": [[13.5, 0, -1.2], [0, 18.1, 0], [-1.2, 0, 14.7]], "born_charges_e": [{"site": "Bi", "mean": 5.01, "tensor": [[3.95, 0, -0.58], [0, 6.69, 0], [0.47, 0, 4.4]]}, {"site": "Se1", "mean": -3.26, "tensor": [[-3.56, 0, 0.29], [0, -3.63, 0], [-0.2, 0, -2.59]]}, {"site": "Se2", "mean": -1.75, "tensor": [[-0.39, 0, 0.29], [0, -3.06, 0], [-0.28, 0, -1.81]]}], "infrared_active_frequencies_cm-1": [55, 60, 119, 121, 137, 170], "permittivity_that_each_adds": [1.82, 27.3, 0.0, 2.59, 0.3, 1.44], "other_optical_frequencies_cm-1": [38, 67, 78, 103, 128, 131, 146, 191, 268], "highest_polar_longitudinal_frequency_cm-1": 197}, "structure": {"cell": {"a": 10.944, "b": 4.174, "c": 9.276, "beta": 127.7}, "sites": [["Bi", "4i", 0.0419, 0, 0.3251], ["Se", "4i", 0.3126, 0, 0.3795], ["Se", "4i", 0.4181, 0, 0.0426]], "relaxed_in": "r²SCAN+rVV10", "starting_structure": "a calculated one from the Alexandria database"}, "ground_state": {"method": "r²SCAN+rVV10", "program": "dft", "energy_above_hull_meV_per_atom": 41, "magnetic_order": "none"}, "notes_on_the_results": {"notes": ["Light that passes straight through the layers has indices of 3.831 and 4.259, which differ by 0.429. The least direct gap is only 0.52 eV in r²SCAN+rVV10, whose gaps are usually too narrow, and spin–orbit coupling is left out, so the electronic permittivity and the figures that follow from it may be far off.", "For a field straight across the layers the static permittivity is 18.8. Of the 33.5 that the ions add to the mean permittivity, 27.3 comes from the vibration at 60 cm⁻¹ (kinetic energy 57% Se and 43% Bi). The lowest vibration that adds 0.1 or more is at 55 cm⁻¹ (84% Se and 16% Bi), and adds 1.82. The polar vibrations' mean frequency, weighted by what each adds and taken over inverse squares, is 63 cm⁻¹.", "The lowest optical vibration's kinetic energy is 94% Bi, and the highest one's 100% Se.", "Spin–orbit coupling more than halves the gap in r²SCAN+rVV10, so these values, which leave it out, may be far off.", "The structure's symmetry forbids piezoelectricity.", "The remaining notes are on the crystal's structure and ground state.", "Another structure of this formula, one from the Materials Project in space group C2/m too but with its atoms arranged differently, lies 26 meV per atom below the crystal."]}, "run_times": {"this_property": ["r²SCAN+rVV10 finite-difference Γ-point phonons with their ground state (6 atoms, 240 k-points): 57 s on 16 vCPUs (AMD EPYC).", "r²SCAN DFPT permittivity and Born charges with their ground state (6 atoms, 240 k-points, further k-points of its own for the field's response): 63 s on 16 vCPUs (AMD EPYC).", "Together these used 32 vCPU-minutes."]}}